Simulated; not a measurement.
{"material": "amorphous SiO₂/largely crystalline HfO₂ with an oxide layer of Dy, at 10.9×10¹⁴ cations/cm²", "family": "thinner and thicker dipole layers between amorphous silica and largely crystalline hafnia", "design": {"dopant": "Dy", "codopant": null, "share": 50, "cations": 12}, "added_cations_1e14_per_cm2": {"Dy": 10.88}, "method": "Learned potentials made this structure. NEP89 quenched the two films, and PET-MAD relaxed them, and then, with every mass set to 25 u, melted the middle of the stack at 5000 K, held it at 3200 K for 4.5 ps, cooled it to 1400 K in 9 ps and then to 100 K, and relaxed it. r²SCAN in our DFT code at 500 eV (PAW, Γ point, dipole correction) then relaxed it for up to 12 steps, towards 0.12 eV/Å. Atoms tagged 0 stayed where the potentials put them, and those tagged 2 moved as one body. The undoped stacks' and crystalline oxides' values were calculated beforehand in our DFT code, with the same PAW files. A threshold shift is the vacuum step of a blank, which is the same stack with a layer of HfO₂, less this stack's. The learned potential is poor for open 4f shells, so it melted Y in place of Dy, and only the DFT relaxation tells the two apart. There Dy is trivalent, with its 4f electrons held in the core, so their levels are left out of the gap. The blank's layer has as many cations as this one. What HSE06 adds to the blank is taken from a blank with eight. No cell was tested for whether bonds still join the silica to the hafnia.", "check_against_measurements": "At this dose the method failed its check. With La, Al and Y, mean shifts from the blank were 0.37 V off, where predicting no shift gives 0.29, though the three came out in the measured order. From the stack with no layer, which wasn't the check's zero, they were 0.20 V off. The measured values were interpolated or scaled from other doses, and the other elements and quantities are unchecked at this one. Measured with Dy alone, in other stacks: about −0.25 V from a 1 nm cap, of which an unknown share reached the interface (Van Elshocht et al., Journal of Vacuum Science and Technology B 27, 209, 2009).", "limits": "There is no silicon channel, gate metal or fixed charge, and the layer was put at the interface by hand. The potentials have no explicit long-range electrostatics. PET-MAD's energies favour large dipoles more than r²SCAN's do, so it probably exaggerates differences between layers. The slab's free faces can set its gap. The melt's height is fixed by an assumed volume for each oxide, which the added thickness mostly repeats.", "note": "This is one small glass. Its step scatters from glass to glass by 0.6 to 1.2 V, depending on the layer, so only the mean of many is a prediction. A state's shares are as our DFT code divides it among the atoms, and another division would give other shares.", "caution": "Some of these results are doubtful; see the notes after them.", "zero_of_the_shifts": "The blank only adds HfO₂ to HfO₂, which should shift nothing, yet its vacuum step lies 0.41 ± 0.05 V from that of the stack with no layer, for an unknown cause. So the zero of these shifts is unsure by about that much, and those from the blank were mostly more negative than the measured ones.", "threshold_shift_of_all_cells_V": {"mean": -0.648, "standard_error": 0.07, "cells": 127, "mean_from_the_stack_with_no_layer": -0.243}, "r2SCAN": {"vacuum_step_hafnia_less_silica_eV": -0.818, "slab_gap_eV": 3.475, "highest_filled_state_shares": {"O": 0.95, "Si": 0.0, "Hf": 0.0, "Dy": 0.04}, "lowest_empty_state_shares": {"O": 0.4, "Si": 0.0, "Hf": 0.6, "Dy": 0.0}, "threshold_shift_V": -1.065, "largest_force_left_eV_per_angstrom": 0.09, "dopants": {"Dy": {"effective_coordination_number": 5.22, "oxygen_bond_angstrom": 2.237, "share_of_its_oxygens_on_Si": 0.41, "share_of_its_oxygens_on_Hf": 0.54}}, "Si_O_Si_bridges": 41, "oxygens_on_one_Si": 14, "O_O_bonds": 0}, "structure_from_the_learned_potentials": {"cell_angstrom": [10.5, 10.5, 31.0], "elements": "O O O Si O O O Si Si Si O O O O Si O O O O O O O O O O Si Si O O O Si Si O Si O O Si O O O Si Si Si O Si O O Si O O O O O O O O Si O Si O O Si Si O Si O Si Si O Si O O O Hf O O Hf O O Hf O O O Hf O O Hf Hf Hf O O Hf Hf O O O Hf Hf O O O O O O O Hf O Hf Hf Hf O O O O O O O Hf O O Hf O O Hf O Hf O O O Hf Hf O Hf O O O O O O O O Hf Hf O O Dy O O O O O Dy Dy O Dy O O O O Dy Dy O O Dy Dy O Dy O O O O Dy Dy Dy", "tags": "100111011010110110000010100110101110001000001010011100100010110000110111221221111112122221112211212222122111121212221111221121111111212112222121111111111111111111111111111111", "positions_angstrom": [[6.628, 1.464, 11.947], [8.244, 7.063, 5.38], [1.873, 1.411, 7.199], [2.837, 4.119, 14.065], [9.075, 0.277, 11.989], [2.427, 6.314, 10.397], [1.326, 9.439, 7.468], [7.456, 5.766, 11.288], [9.592, 2.636, 9.738], [7.905, 9.722, 8.675], [8.007, 1.128, 14.838], [9.821, 8.393, 6.658], [8.77, 6.413, 11.959], [3.884, 4.329, 15.301], [4.308, 3.884, 6.588], [3.292, 9.513, 12.359], [5.453, 3.383, 10.577], [9.495, 9.501, 9.005], [7.973, 9.884, 5.465], [5.726, 4.216, 5.865], [7.394, 2.097, 5.732], [3.8, 10.243, 7.693], [10.104, 2.174, 13.597], [7.485, 3.846, 7.782], [7.417, 5.804, 9.656], [7.238, 3.66, 6.169], [0.405, 1.994, 6.948], [0.018, 2.311, 11.002], [7.57, 4.159, 11.823], [1.698, 5.361, 7.935], [6.277, 7.191, 13.393], [2.68, 9.256, 8.316], [2.93, 3.847, 10.477], [1.913, 9.593, 11.502], [8.214, 1.869, 10.045], [7.784, 0.582, 7.794], [1.443, 4.853, 6.405], [3.001, 4.612, 5.894], [3.005, 5.355, 12.842], [8.394, 4.509, 5.39], [8.338, 4.94, 8.639], [3.43, 1.327, 7.589], [1.965, 6.646, 8.874], [0.536, 7.417, 8.931], [7.748, 0.711, 11.065], [4.382, 4.26, 8.192], [9.397, 4.217, 9.613], [0.031, 8.687, 8.061], [7.431, 8.528, 7.637], [2.246, 9.641, 9.893], [6.994, 6.092, 14.353], [4.867, 7.624, 14.011], [0.649, 3.451, 6.312], [0.347, 5.81, 5.601], [7.235, 9.956, 10.144], [4.195, 2.248, 6.501], [9.213, 5.822, 5.916], [9.158, 5.789, 7.543], [6.272, 3.098, 11.969], [9.852, 1.128, 6.068], [7.212, 8.529, 13.268], [10.376, 1.302, 12.239], [8.248, 0.815, 6.241], [3.086, 7.684, 8.256], [8.273, 8.459, 6.222], [10.147, 2.132, 8.344], [2.23, 4.992, 11.366], [4.177, 3.387, 9.58], [3.798, 1.894, 9.061], [9.138, 2.196, 15.0], [1.252, 0.468, 12.189], [6.132, 6.484, 11.885], [9.198, 1.009, 23.344], [5.275, 9.846, 24.045], [7.712, 9.038, 20.523], [4.001, 2.703, 25.242], [5.474, 6.166, 23.732], [10.428, 9.684, 21.367], [9.505, 7.86, 22.91], [4.003, 4.257, 21.205], [5.119, 4.36, 19.469], [7.23, 6.922, 22.675], [3.012, 9.889, 17.892], [2.894, 7.728, 24.989], [4.905, 7.851, 19.49], [1.106, 4.379, 23.549], [5.368, 2.633, 23.702], [7.828, 0.966, 24.88], [0.437, 6.375, 23.532], [2.465, 4.591, 19.984], [9.017, 8.79, 15.354], [6.277, 9.27, 19.229], [2.654, 4.382, 24.852], [3.455, 9.683, 25.437], [8.889, 3.789, 23.049], [2.809, 2.815, 13.194], [0.036, 2.577, 23.809], [4.113, 0.652, 21.254], [6.074, 8.114, 24.534], [6.923, 5.954, 25.23], [3.86, 4.286, 23.207], [6.389, 4.352, 23.325], [7.755, 5.627, 20.243], [8.788, 9.487, 24.843], [1.2, 8.324, 24.079], [1.027, 6.09, 20.077], [0.069, 2.723, 21.549], [0.979, 6.043, 15.82], [9.047, 4.001, 21.032], [8.049, 7.588, 24.404], [5.367, 0.674, 19.599], [9.197, 2.636, 25.362], [10.059, 5.729, 21.584], [1.523, 2.712, 25.414], [1.625, 6.137, 25.293], [1.178, 0.72, 23.874], [0.331, 9.293, 17.788], [8.534, 7.341, 21.101], [0.72, 0.876, 19.319], [4.731, 6.11, 21.572], [10.286, 9.816, 23.281], [3.928, 7.756, 23.331], [2.697, 9.811, 20.909], [6.096, 2.589, 19.343], [6.212, 0.023, 25.62], [6.272, 6.007, 18.671], [5.182, 0.382, 14.884], [2.882, 2.296, 21.054], [9.809, 5.928, 16.888], [3.665, 7.872, 21.249], [1.307, 2.655, 19.894], [7.289, 7.67, 18.281], [7.96, 4.28, 24.728], [2.267, 7.671, 19.597], [6.491, 0.905, 23.316], [1.898, 6.702, 21.859], [10.476, 6.551, 14.124], [6.722, 2.718, 25.21], [9.353, 6.012, 24.74], [3.878, 0.907, 23.366], [4.079, 5.994, 25.251], [0.966, 9.407, 19.734], [2.754, 1.102, 25.013], [5.347, 2.611, 21.414], [9.97, 2.105, 16.4], [7.011, 9.811, 15.147], [8.56, 3.733, 15.05], [7.138, 4.726, 17.434], [5.64, 3.348, 13.393], [10.408, 4.264, 19.399], [4.773, 6.12, 17.359], [9.132, 3.954, 17.533], [3.243, 7.744, 17.574], [5.283, 2.63, 17.511], [4.426, 0.688, 16.871], [2.247, 7.561, 15.513], [2.176, 2.583, 17.996], [1.369, 4.384, 14.793], [10.108, 7.54, 19.647], [9.433, 8.2, 13.24], [9.711, 4.754, 13.177], [8.028, 2.895, 19.523], [0.987, 8.414, 12.106], [3.5, 4.256, 17.609], [2.855, 7.58, 13.428], [6.321, 9.954, 17.331], [1.18, 0.729, 17.065], [1.932, 5.859, 17.644], [5.076, 9.452, 21.841], [0.74, 4.737, 11.769], [2.613, 0.851, 15.497], [6.22, 4.37, 15.272], [9.224, 7.983, 17.335], [3.575, 0.892, 13.626]]}, "structure_after_r2SCAN": {"cell_angstrom": [10.5, 10.5, 31.0], "elements": "O O O Si O O O Si Si Si O O O O Si O O O O O O O O O O Si Si O O O Si Si O Si O O Si O O O Si Si Si O Si O O Si O O O O O O O O Si O Si O O Si Si O Si O Si Si O Si O O O Hf O O Hf O O Hf O O O Hf O O Hf Hf Hf O O Hf Hf O O O Hf Hf O O O O O O O Hf O Hf Hf Hf O O O O O O O Hf O O Hf O O Hf O Hf O O O Hf Hf O Hf O O O O O O O O Hf Hf O O Dy O O O O O Dy Dy O Dy O O O O Dy Dy O O Dy Dy O Dy O O O O Dy Dy Dy", "tags": "100111011010110110000010100110101110001000001010011100100010110000110111221221111112122221112211212222122111121212221111221121111111212112222121111111111111111111111111111111", "positions_angstrom": [[6.616, 1.449, 11.908], [8.244, 7.063, 5.38], [1.873, 1.411, 7.199], [2.817, 4.004, 13.906], [9.116, 0.257, 11.883], [2.427, 6.31, 10.39], [1.326, 9.439, 7.468], [7.447, 5.724, 11.246], [9.606, 2.648, 9.726], [7.905, 9.722, 8.675], [8.142, 0.899, 14.648], [9.821, 8.393, 6.658], [8.774, 6.372, 11.878], [3.825, 4.26, 15.148], [4.308, 3.884, 6.588], [3.423, 9.504, 12.225], [5.408, 3.385, 10.583], [9.495, 9.501, 9.005], [7.973, 9.884, 5.465], [5.726, 4.216, 5.865], [7.394, 2.097, 5.732], [3.8, 10.243, 7.693], [10.128, 2.161, 13.451], [7.485, 3.846, 7.782], [7.384, 5.795, 9.621], [7.238, 3.66, 6.169], [0.405, 1.994, 6.948], [0.108, 2.26, 10.903], [7.56, 4.124, 11.778], [1.698, 5.361, 7.935], [6.401, 7.145, 13.325], [2.68, 9.256, 8.316], [2.859, 3.838, 10.388], [1.987, 9.571, 11.47], [8.219, 1.903, 10.048], [7.784, 0.582, 7.794], [1.443, 4.853, 6.405], [3.001, 4.612, 5.894], [2.996, 5.281, 12.748], [8.394, 4.509, 5.39], [8.338, 4.94, 8.639], [3.43, 1.327, 7.589], [1.965, 6.646, 8.874], [0.536, 7.417, 8.931], [7.757, 0.717, 11.037], [4.382, 4.26, 8.192], [9.403, 4.228, 9.61], [0.031, 8.687, 8.061], [7.431, 8.528, 7.637], [2.25, 9.662, 9.863], [7.123, 6.03, 14.256], [5.046, 7.675, 14.018], [0.649, 3.451, 6.312], [0.347, 5.81, 5.601], [7.215, 9.971, 10.123], [4.195, 2.248, 6.501], [9.213, 5.822, 5.916], [9.158, 5.789, 7.543], [6.256, 3.084, 11.951], [9.852, 1.128, 6.068], [7.31, 8.474, 13.075], [10.43, 1.261, 12.135], [8.248, 0.815, 6.241], [3.086, 7.684, 8.256], [8.273, 8.459, 6.222], [10.147, 2.132, 8.344], [2.169, 4.96, 11.303], [4.154, 3.388, 9.568], [3.798, 1.894, 9.061], [9.158, 2.062, 14.826], [1.276, 0.395, 12.148], [6.112, 6.421, 11.851], [9.488, 0.824, 22.954], [5.564, 9.66, 23.655], [7.985, 8.902, 20.203], [4.29, 2.518, 24.853], [5.763, 5.981, 23.343], [10.774, 9.481, 20.992], [9.79, 7.68, 22.521], [4.197, 4.074, 20.846], [5.304, 4.192, 19.138], [7.507, 6.746, 22.288], [3.026, 9.707, 17.721], [3.183, 7.543, 24.599], [5.101, 7.618, 19.138], [1.396, 4.194, 23.16], [5.657, 2.448, 23.312], [8.117, 0.781, 24.491], [0.726, 6.19, 23.142], [2.686, 4.362, 19.573], [9.068, 8.731, 15.149], [6.423, 9.11, 19.046], [2.943, 4.197, 24.462], [3.744, 9.498, 25.048], [9.173, 3.602, 22.671], [2.821, 2.709, 13.03], [0.325, 2.392, 23.42], [4.318, 0.488, 20.882], [6.363, 7.929, 24.144], [7.212, 5.768, 24.84], [4.15, 4.101, 22.817], [6.678, 4.166, 22.936], [8.023, 5.447, 19.902], [9.077, 9.302, 24.453], [1.489, 8.139, 23.69], [1.273, 5.906, 19.652], [0.34, 2.538, 21.186], [1.147, 5.936, 15.606], [9.313, 3.828, 20.681], [8.338, 7.402, 24.014], [5.542, 0.574, 19.204], [9.486, 2.451, 24.972], [10.331, 5.544, 21.199], [1.812, 2.527, 25.025], [1.914, 5.952, 24.904], [1.467, 0.535, 23.484], [0.47, 9.109, 17.398], [8.823, 7.191, 20.724], [0.844, 0.708, 18.926], [5.009, 5.917, 21.159], [10.575, 9.631, 22.891], [4.217, 7.571, 22.941], [2.954, 9.617, 20.574], [6.326, 2.464, 18.983], [6.501, -0.162, 25.23], [6.446, 5.885, 18.483], [5.349, 0.474, 14.782], [3.092, 2.103, 20.695], [9.996, 5.763, 16.677], [3.879, 7.67, 20.882], [1.518, 2.433, 19.523], [7.477, 7.532, 18.083], [8.25, 4.094, 24.338], [2.527, 7.486, 19.235], [6.78, 0.72, 22.926], [2.195, 6.448, 21.467], [10.499, 6.506, 14.044], [7.011, 2.533, 24.821], [9.642, 5.827, 24.35], [4.167, 0.722, 22.977], [4.368, 5.809, 24.862], [1.255, 9.239, 19.289], [3.043, 0.917, 24.623], [5.571, 2.454, 21.05], [10.063, 1.977, 16.18], [7.002, 9.662, 14.989], [8.522, 3.571, 14.921], [7.317, 4.59, 17.265], [5.62, 3.308, 13.371], [10.666, 4.05, 19.03], [5.053, 5.883, 16.986], [9.276, 3.805, 17.276], [3.545, 7.607, 17.236], [5.499, 2.548, 17.155], [4.442, 0.61, 16.732], [2.435, 7.432, 15.266], [2.536, 2.243, 17.647], [1.323, 4.248, 14.59], [10.365, 7.362, 19.268], [9.532, 8.167, 13.098], [9.661, 4.723, 13.162], [8.257, 2.718, 19.209], [1.136, 8.344, 12.07], [3.649, 4.103, 17.412], [3.074, 7.524, 13.241], [6.176, 9.612, 17.085], [1.24, 0.538, 16.687], [2.125, 5.759, 17.412], [5.375, 9.273, 21.339], [0.684, 4.71, 11.704], [2.746, 0.568, 15.196], [6.202, 4.368, 15.276], [9.35, 7.801, 17.047], [3.829, 0.876, 13.425]]}, "notes_on_the_results": {"known_limit": "Where our DFT code holds a lanthanide's 4f shell in the core, it uses pslibrary's PAW files with an added f projector. That projector was set by agreement with VASP, so a repeat in VASP isn't wholly independent. "}, "run_times": ["melt and quench of 2 cells with the learned potential PET-MAD, 64 runs (174 atoms): 2,479 to 5,408 s each on 4 vCPUs (AMD EPYC, Intel Xeon).", "r²SCAN relaxation in our DFT code, 127 runs (174 atoms): 151 to 1,354 s each on 16 vCPUs (AMD EPYC, Intel Xeon).", "HSE06 single point in our DFT code, 4 runs (174 atoms): 646 to 1,273 s each on 16 vCPUs (AMD EPYC, Intel Xeon)."]}